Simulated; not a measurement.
{"formula": "SrScPt2Cu", "space_group": "I-4m2", "property": "optical response and colour of a metal", "method": {"name": "r²SCAN", "program": "dft", "known_error": "In our tests on 21 metals, its reflectance near 633 nm missed the measured one by 4 percentage points in the median, but by 19 to 28 in copper, TiN and AuAl₂, and in an earlier test by 38 in VN."}, "notes": ["The spectrum is that of independent particles, without local fields or spin–orbit coupling. The free electrons' damping isn't calculated, but taken as 0.1 eV. The transitions between bands are smeared by 0.1 eV, and their lifetimes, which would smooth peaks and dips, are left out.", "A reflectance is a flat surface's at normal incidence, and the colour is that of its mirror reflection in daylight. They and ε are means over polarisations. The film is free-standing and has that mean ε, and the sunlight is AM1.5G. The sphere is far smaller than the wavelength, and a value for a range is a mean over photon energy. The dip is the lowest clear local minimum from 390 to 750 nm, and its place is only rough.", "r²SCAN puts the filled d bands of Cu too high, so any transitions from them begin too low, in a true metal by some tenths of an eV.", "The lowest plasmon is taken as the first energy at which ε₁ rises through zero with an ε₂ under 2, or under 5 if that zero is sharp. The strongest peak of energy loss can lie far higher. Over 8 eV ε₁ often grazes zero, so the plasmon can be many eV wide, and another zero could have counted. Its energy hasn't been tested against measurement."], "structure": {"cell": {"a": 4.139, "c": 12.016}, "sites": [["Sr", "2a", 0, 0, 0], ["Sc", "2c", 0, 0.5, 0.25], ["Pt", "4e", 0, 0, 0.3881], ["Cu", "2d", 0, 0.5, 0.75]], "relaxed_in": "r²SCAN", "starting_structure": "a calculated one from the Alexandria database"}, "values": {"unscreened_plasma_energy_of_free_electrons_eV": 3.35, "least_unscreened_plasma_energy_over_polarisations_eV": 3.26, "polarisation_of_plasmon_and_onset": "none, as they are those of the mean ε", "lowest_plasmon_eV": 9.1, "interband_onset_eV": null, "reflectance_percent": {"450 nm": 41, "550 nm": 44, "633 nm": 48, "650 nm": 50}, "permittivity_at_633_nm": {"ε1": -0.66, "ε2": 14}, "dip_in_reflectance": {"wavelength_nm": 470, "reflectance_percent": 40}, "interband_ε2": {"0.5 eV": 51, "0.75 eV": 33, "1 eV": 23, "1.25 eV": 17, "1.5 eV": 21, "2 eV": 14, "3 eV": 9.7, "5 eV": 6.4}, "plasmonic_quality_−ε1/ε2_at_633_nm": 0.05, "colour_CIELAB": {"L*": 72, "a*": 1, "b*": 4, "C*": 4}, "sunlight_absorbed_by_an_opaque_piece_percent": 49, "daylight_through_a_10_nm_film_percent": 33, "width_of_hyperbolic_range_eV": 0.0, "absorption_of_a_small_sphere_in_water_um2_per_um3": {"400 to 700 nm": 17, "700 to 1350 nm": 6.8}, "mean_interband_ε2_from_800_to_2500_nm": 27}, "ground_state": {"method": "r²SCAN", "program": "dft", "energy_above_hull_meV_per_atom": 63, "magnetic_order": "none"}, "notes_on_the_results": {"notes": ["The free electrons' plasma energy is 3.35 eV (3.3 across c and 3.5 along c). The mean ε₁ first rises through zero at 1.17 eV, but with an ε₂ of 19 that is too damped to count as a plasmon. The lowest zero that is sharp, or has little loss, is the plasmon at 9.10 eV.", "Up to 8 eV, the mean ε₂ of the transitions between bands has a local peak of 55 at 0.4 eV. It is already over 1 at 0.3 eV, the lowest energy that is looked at, so no onset is given. A clear window, in which it stays under 1 just above the plasmon, is looked for only where the plasmon lies under 5 eV.", "At 633 nm, by axis, ε is −0.37 + 10i across c and −1.2 + 22i along c. Depending on the polarisation, it reflects 44% across c and 57% along c, a contrast of 13 points.", "The absorption of a small sphere of it in water has no strong, clear peak between 0.5 and 5 eV, but rises to 85 μm² per μm³ by 5 eV. The sphere's plasmon needs ε₁ near −3.5 and a small ε₂.", "From 2.76 eV to 4.35 eV, ε₁ is negative for one polarisation and positive for another, and that is the widest of several such stretches. But to count as hyperbolic it has to be larger in size than ε₂ in both, and no such range is 0.05 eV wide. Within that stretch it comes nearest at 3.00 eV, where ε is 5.4 + 6.8i across c and −8.0 + 16i along c."]}, "run_times": {"this_property": ["r²SCAN single point with independent-particle optics (5 atoms, 576 k-points, 89 bands, k·p interpolation between the k-points): 52 s on 4 vCPUs (AMD EPYC)."]}}